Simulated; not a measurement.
{"formula": "K3La3ZrO8", "space_group": "R-3m", "property": "effective masses", "method": {"name": "r²SCAN without spin–orbit coupling or phonons, as the bare bands' conductivity masses, averaged over each edge's carriers at 300 K", "program": "The DFT code and BoltzTraP2 26.3.1", "known_error": "In our tests against HSE06 with spin–orbit coupling, r²SCAN's mean masses were 8% off for the electrons of 12 semiconductors and 13% off for the holes of nine, which were mostly too light."}, "notes": ["A carrier's mass is the harmonic mean over directions.", "The distance to the next band is the least at one k-point, among the states within 0.1 eV of the edge.", "The remaining notes are on the crystal's structure and ground state.", "The gap in r²SCAN is typically 20 to 30% too narrow, by our tests."], "structure": {"cell": {"a": 7.205, "c": 18.729}, "sites": [["K", "9d", 0.5, 0, 0.5], ["La", "9e", 0.5, 0, 0], ["Zr", "3a", 0, 0, 0], ["O", "6c", 0, 0, 0.2693], ["O", "18h", 0.1478, 0.8522, 0.0587]], "relaxed_in": "r²SCAN", "starting_structure": "a calculated one from the Alexandria database"}, "values": {"electron_mass_mₑ": 0.91, "electron_masses_by_direction_mₑ": {"in the ab plane": 0.78, "along c": 1.4}, "electron_density_of_states_mass_mₑ": 0.89, "effective_density_of_conduction_states_at_300_K_per_cm3": 2.1e+19, "conduction_bottom_at": "Γ", "distance_to_the_next_conduction_band_eV": 0.22, "hole_mass_mₑ": 1.9, "hole_masses_by_direction_mₑ": {"in the ab plane": 1.4, "along c": 8.1}, "hole_density_of_states_mass_mₑ": 3.7, "effective_density_of_valence_states_at_300_K_per_cm3": 1.8e+20, "valence_top_at": "Γ", "distance_to_the_next_valence_band_eV": 0.0}, "ground_state": {"method": "r²SCAN", "program": "dft", "energy_above_hull_meV_per_atom": 43, "magnetic_order": "none"}, "notes_on_the_results": {"notes": ["Two bands meet at the valence top, to within 5 meV."]}, "run_times": {"this_property": ["r²SCAN single point with band energies (15 atoms, 50 k-points, bands at 32 k-points): 23 s on 4 vCPUs (Intel Xeon).", "r²SCAN single point with band energies, 4 runs (15 atoms, 50 k-points): from 19 s (bands at 251 k-points) to 31 s (bands at 177 k-points) on 16 vCPUs (Intel Xeon), summing to 94 s.", "BoltzTraP2, band interpolation and Boltzmann transport (15 atoms, 11 bands, 440 irreducible k-points): 6 s on 4 vCPUs (AMD EPYC).", "Together these used 27 vCPU-minutes."]}}